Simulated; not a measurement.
{"formula": "Fe2Pd3Cu", "space_group": "P4/mmm", "property": "electric field gradients and quadrupole couplings", "method": {"name": "r²SCAN", "program": "our DFT code", "known_error": "In our tests on 74 crystals, none a known magnet or with a U, 83 quadrupole couplings lay typically 10% from the measured ones, but small ones can be far off, and in four salts with nearly degenerate d orbitals Fe's Mössbauer splittings were mostly 1.6 to 3 times too large."}, "notes": ["The gradients are for atoms at rest. Vzz is the tensor's principal value of largest size. A coupling is the size of eQVzz/h, for the isotope's tabulated quadrupole moment Q (Stone, IAEA, INDC(NDS)-0833, 2021). A site's number counts its element's sites in the structure's order.", "The gradients are those of the magnetic state, whose order, uneven filling of the orbitals or slight distortion can give a site a gradient or an asymmetry that the structure's symmetry forbids. Where it makes a site's atoms differ, the largest is given. An NQR line leaves out the hyperfine field of that order, which would split it.", "The remaining notes are on the crystal's structure and ground state.", "r²SCAN puts the magnetic metals Cr, Fe and Co too low in energy beside many of their compounds, so one that has been made can seem unstable, most of all where that element is among its competing phases.", "r²SCAN can give a metal moments that are too large, or that the real one lacks, and can choose the wrong order."], "caution": "Some of these results are doubtful; see the notes after them.", "structure": {"cell": {"a": 2.739, "c": 10.857}, "sites": [["Fe", "2g", 0, 0, 0.1698], ["Pd", "1c", 0.5, 0.5, 0], ["Pd", "2h", 0.5, 0.5, 0.3355], ["Cu", "1b", 0, 0, 0.5]], "relaxed_in": "r²SCAN", "starting_structure": "a calculated one from the Alexandria database"}, "values": {"sites": {"Fe": {"Vzz_1e21_V_per_m2": 3.05, "asymmetry": 0.0}, "Pd1": {"Vzz_1e21_V_per_m2": 1.59, "asymmetry": 0.0, "isotope": "105Pd", "quadrupole_coupling_size_MHz": 25.4, "highest_NQR_line_MHz": 7.63}, "Pd2": {"Vzz_1e21_V_per_m2": 4.0, "asymmetry": 0.0, "isotope": "105Pd", "quadrupole_coupling_size_MHz": 63.8, "highest_NQR_line_MHz": 19.1}, "Cu": {"Vzz_1e21_V_per_m2": -0.49, "asymmetry": 0.0, "Vzz_axis": "along c", "isotope": "63Cu", "quadrupole_coupling_size_MHz": 2.61, "highest_NQR_line_MHz": 1.3}}}, "ground_state": {"method": "r²SCAN", "program": "our DFT code", "energy_above_hull_meV_per_atom": 28, "magnetic_order": "ferromagnetic"}, "notes_on_the_results": {"notes": ["By Löwdin's projections, Cu's d orbitals hold 9.78 electrons, and dxy + dx²−y² − (dxz + dyz)/2 − dz² is +0.01, with z along the axis of Vzz. These counts move charge from anions to cations, so they compare only between sites with like neighbours, and to about 0.03 electron. A positive imbalance makes Vzz more positive, but uneven p orbitals, which aren't counted, often outweigh it.", "The gradient at Pd1 and Pd2 is what is left of large parts that cancel. In our repeats of gradients over 0.3 × 10²¹ V/m² that passed our other checks, our DFT code's and VASP's sizes differed by over a quarter at 3 of 36 sites of Pd and 12 of 55 of Pt.", "At Fe, Pd1 and Pd2, a coarser mesh of k-points may change the gradient by up to a quarter, or by 0.04 × 10²¹ V/m² where it is small."]}, "run_times": {"this_property": ["Our DFT code, r²SCAN single point with electric field gradients, 2 runs (6 atoms, spin-polarised): 31 s (2,312 k-points) and 58 s (4,840 k-points) on 16 vCPUs (AMD EPYC).", "Our DFT code, r²SCAN single point (6 atoms, 1,296 k-points, spin-polarised): 68 s on 4 vCPUs (AMD EPYC).", "Together these used 28 vCPU-minutes."]}}